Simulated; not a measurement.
{"material": "amorphous Si₅₇Y₄₃ oxynitride with 29% N", "family": "silicate, aluminate and oxynitride glasses", "design": {"Al": 0, "Mg": 0, "Sr": 0, "La": 0, "Y": 43, "Sc": 0, "Ta": 0, "Ti": 0, "nitrogen": 29}, "nominal_atomic_percent": {"Si": 22.27, "Y": 16.8, "O": 43.25, "N": 17.67}, "method": "A learned potential (a NEP fitted to r²SCAN) cooled 16 melts of about 400 atoms from 3943 K at 7 K/ps in LAMMPS. Anions were kept from pairing in the melts, and any percentage of N in the name is of the anions. The densities and neighbours are the potential's, at 300 K, over the 16 that stayed amorphous. The mean coordination counts the anions around a cation, which lie within 2.1 Å of Si and 3 Å of Y, or 0.1 Å more for nitrogen. The neighbours are counted in the same way. The rest are means over small cells, which the potential quenched faster. r²SCAN in the DFT code relaxed the atoms without spin, in a cell whose volume the potential had set, and HSE06 was run on the result. A gap lies between a cell's highest filled and lowest empty levels at Γ, so tail and defect states count. The formation energy is from the elements' crystals and O₂ and N₂ molecules, with no correction. The quench is many orders of magnitude faster than any real melt's, and the glass has no hydrogen or pores, so a deposited film may be denser or lighter. This composition may crystallise, unmix or lose nitrogen when it is really melted.", "check_against_measurements": {"summary": "This method's density was compared with 56 measurements on bulk silicate, aluminate and oxynitride glasses, of which 23 were new after the potential's last refit. It was 4% low on average and 11% low at worst, in the only glass with Ta, and a change between two glasses was off by 3.7% (root mean square). Only one glass had Ti, and every one with nitrogen also had Mg, Sr, Sc, Y or La. The number density is the same quantity over the known mean mass, so it has the same errors. No deposited film was compared, and nor was any gap, formation energy or coordination number.", "properties": {"density": {"bar": "met", "least_change_taken_as_resolved": "8%"}, "number density": {"bar": "met", "least_change_taken_as_resolved": "8%"}}}, "density_g_per_cm3": {"mean": 3.882, "standard_error": 0.011}, "atoms_per_nm3": {"mean": 76.438, "standard_error": 0.228}, "mean_coordination": {"mean": 5.12, "standard_error": 0.011}, "formation_energy_ev_per_atom": {"mean": -2.726, "standard_error": 0.013}, "r2scan_gap_ev": {"mean": 3.627, "standard_error": 0.092}, "hse06_gap_ev": {"mean": 4.519, "standard_error": 0.094}, "each_glass_density_g_per_cm3": [3.878, 3.901, 3.854, 3.916, 3.874, 3.842, 3.81, 3.876, 3.921, 3.9, 3.96, 3.951, 3.89, 3.874, 3.836, 3.833], "neighbours": {"Si": {"O": {"number": 2.278, "distance_angstrom": 1.654}, "N": {"number": 1.726, "distance_angstrom": 1.72}}, "Y": {"O": {"number": 5.056, "distance_angstrom": 2.373}, "N": {"number": 1.545, "distance_angstrom": 2.515}}}, "small_cells": {"asked": 6, "relaxed": 6, "with_hse06": 6, "whose_relaxation_ended_early": 0, "with_crystalline_order": 0}, "run_times": ["a learned potential's quench at 7 K/ps in LAMMPS, 4 melts to a run, 4 runs (399 to 402 atoms): 3,242 to 3,300 s each on 4 vCPUs (AMD EPYC).", "a learned potential's quench of 6 small cells in LAMMPS (82 atoms): 191 s on 4 vCPUs (AMD EPYC).", "r²SCAN relaxation, 6 runs (79 to 82 atoms): 39 to 62 s each on 16 vCPUs (Intel Xeon).", "r²SCAN single point, 6 runs (79 to 82 atoms): 6 to 14 s each on 16 vCPUs (Intel Xeon).", "HSE06 single point, 6 runs (79 to 82 atoms): 13 to 42 s each on 16 vCPUs (AMD EPYC, Intel Xeon)."]}